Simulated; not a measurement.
{"formula": "Cr2ZrO8", "space_group": "P-3m1", "property": "Seebeck coefficient against doping and temperature", "of": {"carriers": "holes"}, "method": {"name": "Boltzmann equation at a constant relaxation time, on r²SCAN's bands with spin–orbit coupling and without rVV10", "program": "The DFT code and BoltzTraP2 26.3.1", "known_error": "In our only tests with gaps over 1 eV in r²SCAN, on three oxides and TiCoSb, whose gaps reach 2.2 eV, it fell short of all 14 measured coefficients, typically by a third."}, "notes": ["BoltzTraP2 interpolated the bands from 117 k-points that symmetry leaves distinct, and misses further points near the edges by about 2 meV.", "Each mass is that of one parabolic band with as many holes and the same conductivity or Seebeck coefficient.", "The values without an axis are for grains of all orientations side by side.", "While one sign of carrier conducts, the coefficient depends on how the relaxation time changes with energy, and not on its length. The second set of values has scattering in proportion to the density of states, which in doped crystals missed measurements by more, nearly always falling short, and sometimes had the wrong sign.", "Doping only moves the Fermi level in the static crystal's bands, which is crude at 10²¹ per cm³. Phonon drag and polarons are left out, and whether the crystal can be so doped or so heated isn't calculated.", "The remaining notes are on the crystal's structure and ground state.", "The gap in r²SCAN+rVV10 is typically 20 to 30% too narrow, by our tests."], "caution": "Some of these results are doubtful; see the notes after them.", "structure": {"cell": {"a": 5.708, "c": 5.334}, "sites": [["Cr", "2d", "1/3", "2/3", 0.3172], ["Zr", "1a", 0, 0, 0], ["O", "2d", "1/3", "2/3", 0.6112], ["O", "6i", 0.1739, 0.8261, 0.2183]], "relaxed_in": "r²SCAN+rVV10", "starting_structure": "a guess, made by putting other elements into another crystal's structure, and relaxing or resizing it with learned potentials"}, "values": {"net_doping_per_cm3": [1e+18, 1e+19, 1e+20, 1e+21], "seebeck_coefficient_microvolt_per_K": {"300 K": [784, 586, 388, 195], "600 K": [848, 649, 451, 254], "900 K": [882, 684, 485, 287]}, "seebeck_coefficient_with_scattering_by_density_of_states_microvolt_per_K": {"300 K": [738, 540, 343, 157], "600 K": [821, 623, 425, 230], "900 K": [868, 670, 472, 276]}, "seebeck_coefficient_by_axis_microvolt_per_K": {"a": {"300 K": [787, 589, 391, 199], "600 K": [850, 652, 454, 256], "900 K": [883, 685, 487, 288]}, "c": {"300 K": [776, 577, 379, 184], "600 K": [840, 642, 443, 246], "900 K": [877, 679, 481, 283]}}, "conductivity_over_relaxation_time_1e18_per_ohm_m_s": {"300 K": [0.0075, 0.075, 0.75, 7.0], "600 K": [0.0055, 0.055, 0.55, 5.2], "900 K": [0.0043, 0.043, 0.43, 4.2]}, "conductivity_over_relaxation_time_by_axis_1e18_per_ohm_m_s": {"a": {"300 K": [0.0083, 0.083, 0.83, 7.8], "600 K": [0.0062, 0.062, 0.62, 6.0], "900 K": [0.005, 0.05, 0.5, 4.8]}, "c": {"300 K": [0.0059, 0.059, 0.59, 5.4], "600 K": [0.004, 0.04, 0.4, 3.7], "900 K": [0.0031, 0.031, 0.3, 2.9]}}, "fermi_level_below_the_valence_band_top_eV": {"300 K": [-0.18, -0.12, -0.06, 0.01], "600 K": [-0.41, -0.29, -0.17, -0.05], "900 K": [-0.66, -0.48, -0.3, -0.12]}, "conductivity_mass_in_electron_masses": {"300 K": [3.7, 3.7, 3.8, 4.0], "600 K": [5.1, 5.1, 5.2, 5.4], "900 K": [6.5, 6.5, 6.5, 6.7]}, "seebeck_mass_in_electron_masses": {"300 K": [9.5, 9.5, 9.5, 9.2], "600 K": [7.8, 7.8, 7.8, 7.5], "900 K": [6.7, 6.7, 6.7, 6.6]}, "highest_power_factor_over_relaxation_time_1e10_W_per_m_K2_s": {"300 K": 27, "600 K": 34, "900 K": 34}, "doping_at_that_power_factor_per_cm3": {"300 K": 1e+21, "600 K": 1e+21, "900 K": 1e+21}, "seebeck_coefficient_at_that_power_factor_microvolt_per_K": {"300 K": 195, "600 K": 254, "900 K": 287}, "gap_of_these_bands_eV": 2.28}, "ground_state": {"method": "r²SCAN+rVV10", "program": "dft", "energy_above_hull_meV_per_atom": 0, "magnetic_order": "none"}, "notes_on_the_results": {"notes": ["The bands have a gap of 2.28 eV, against a gap of 2.30 eV without spin–orbit coupling.", "Within 0.3 eV of their top, the valence bands have maxima at a point near k = (0, 0.28, 0.17) (6 valleys), at Γ (one valley, 0.05 eV lower) and at Γ (one valley, 0.07 eV lower). Here k is in the reciprocal axes of the conventional cell. Valleys with a barrier of under 15 meV between them count as one.", "The highest power factor is sought among the dopings of 10¹⁷ to 10²¹ per cm³ that give the coefficient the carriers' own sign, and leave the Fermi level within 0.5 eV of the gap. At 300, 600 and 900 K it is still rising at one of those limits."]}, "run_times": {"this_property": ["r²SCAN single point, 2 runs (11 atoms): 5 s (80 k-points) and 6 s (336 k-points) on 4 vCPUs (AMD EPYC).", "r²SCAN single point with band energies, 3 runs (11 atoms, 80 k-points): from 5 s (bands at 14 k-points) to 9 s (bands at 76 k-points) on 4 vCPUs (AMD EPYC), summing to 19 s.", "r²SCAN+SOC single point with band energies, 2 runs (11 atoms, 80 k-points): 7 s (bands at 42 k-points) and 23 s (bands at 115 k-points) on 16 vCPUs (Intel Xeon).", "BoltzTraP2, band interpolation and Boltzmann transport (11 atoms, 12 bands, 117 irreducible k-points): 6 s on 4 vCPUs (AMD EPYC).", "BoltzTraP2, band interpolation and search for valleys (11 atoms, 12 bands, 117 irreducible k-points): 2 s on 4 vCPUs (AMD EPYC).", "Together these used 11 vCPU-minutes."]}}